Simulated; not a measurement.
{"formula": "InSb", "space_group": "P6_3mc", "property": "point defect", "of": {"defect": "N on Sb's site"}, "method": {"name": "HSE06 supercell at one k-point, with the atoms held where r²SCAN+rVV10 left them after a search in PBEsol, and corrected for its size", "program": "VASP 6.6.1, with our DFT code for the band gap and the permittivities, and pydefect 0.10.1 for the correction", "known_error": "This sort of defect wasn't checked systematically, but donors' levels deeper than 0.1 eV were 0.3 eV from measured ones on average, and anion vacancies' 0.5 eV."}, "notes": ["An electron that might trap itself beside it wasn't sought. Only the nearest neighbours are listed, so longer bonds may be left out.", "The remaining notes are on the crystal's structure and ground state.", "A real form can lie above another if it is made at high pressure or temperature. DFT can also misrank two forms, as r²SCAN puts rutile above anatase, and hcp Co above bcc.", "With spin–orbit coupling a gap in r²SCAN+rVV10 is usually too narrow, so it needn't be nearer the real one than the gap without."], "caution": "Some of these results are doubtful; see the notes after them.", "structure": {"cell": {"a": 4.597, "c": 7.575}, "sites": [["In", "2b", "1/3", "2/3", 0], ["Sb", "2b", "1/3", "2/3", 0.3737]], "relaxed_in": "r²SCAN+rVV10", "starting_structure": "a calculated one from the Materials Project"}, "values": {"host_band_gap_eV": 0.37, "stable_charges": [0], "transition_levels": []}, "ground_state": {"method": "r²SCAN+rVV10", "program": "our DFT code", "energy_above_hull_meV_per_atom": 9, "magnetic_order": "none"}, "notes_on_the_results": {"notes": ["Charges from +2 to −2 were calculated, in a supercell of 48 atoms whose images lie 11.9 Å apart. There, at one mean-value k-point, away from Γ, VASP relaxed 15 defect structures with PBEsol, and then, with r²SCAN+rVV10, the best at each charge that the defect held. A relaxation stops, often at its first step in the second functional, once it is predicted to gain under 4 meV more in the first or 8 meV in the second, and that gain is counted. One that runs out of steps may have up to 50 meV left. The size correction (after Kumagai and Oba) uses a static permittivity of 14.0 to 15.3 by axis, from our DFT code's perturbation theory with r²SCAN. That functional gives this crystal a direct gap of only 0.14 eV, so the permittivity is a rough one, from a coarse k-mesh that avoids the points of high symmetry.", "VASP then ran HSE06 on two of the defect's structures and on the perfect cell, with the atoms held. Those are the states that were stable in r²SCAN or might become so, and the hybrid hasn't tested any other charge. The valence-band top is the perfect cell's highest level, moved by r²SCAN's step from its k-point to the true top, and the gap of 0.4 eV is HSE06's by our DFT code. Spin–orbit coupling is left out, and may narrow that gap by up to a few tenths of an eV.", "The defect is neutral at every Fermi level, with no level found in the gap. No positive state was found to be stable in the gap. No negative state was found to be stable in the gap.", "Counting from the valence-band top, the study from r²SCAN+rVV10's energies, in the same gap, has no level in the gap.", "At a charge of 0, it has 4 In at 2.28 Å, where Sb had 4 In at 2.82 Å.", "The remaining notes are on the crystal's structure and ground state.", "The crystal lies 9 meV per atom above another structure of this formula, a measured one (COD 9008853) in space group F-43m.", "In r²SCAN+rVV10, a gap as narrow as this crystal's is often half the real one, or less."]}, "run_times": {"this_property": ["Our DFT code, r²SCAN single point, 2 runs (4 atoms): 12 s (75 k-points) and 14 s (320 k-points) on 4 vCPUs (Intel Xeon).", "Our DFT code, r²SCAN single point with band energies, 3 runs (4 atoms, 196 k-points): from 5 s (bands at 4 k-points) to 25 s (bands at 90 k-points) on 4 vCPUs, summing to 43 s.", "Our DFT code, HSE06 single point (4 atoms, 144 k-points): 15 s on 16 vCPUs (AMD EPYC).", "Our DFT code, HSE06 single point with band energies, 2 runs (4 atoms, 144 k-points, bands at 3 k-points): 29 to 39 s each on 16 vCPUs.", "Our DFT code, r²SCAN DFPT permittivity and Born charges with their ground state (4 atoms, 75 k-points): 98 s on 4 vCPUs (AMD EPYC).", "Our DFT code, r²SCAN DFPT Γ-point phonons with their ground state (4 atoms, 75 k-points): 3.7 min on 4 vCPUs (AMD EPYC).", "pydefect, finite-size charge corrections, 17 runs: 2 to 3 s each on 4 vCPUs, summing to 36 s.", "Its runs, timed or not, include those on the perfect crystal, and the semilocal search for the defect's structures."]}}